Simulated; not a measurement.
{"formula": "Ni6IrPd", "space_group": "P4/mmm", "property": "magnetocrystalline anisotropy and orbital moments", "method": {"name": "r²SCAN with spin–orbit coupling, in the projected form, by second variation, summed by tetrahedra, without the spins' canting", "program": "dft", "known_error": "On 20 ferromagnetic metals in our tests, given their measured structures and orders, it had the measured easy direction for 16 and the anisotropy constant within a factor of two for 10, but another order can reverse its sign. r²SCAN has no unique form for spins that can tilt. On 60 random magnets with small cells, in the DFT code but with smearing, older PAW data and coarser k-meshes, the spin–orbit part in its multicollinear form, which we trust less, differed from the projected form's by a median of 21%, and had the other sign for 6."}, "notes": ["The anisotropy field is 2K/M, the magnetic hardness is √(K/μ₀M²), and the bound on the energy product is for a coercivity as large as that field.", "With so heavy an element, second variation can be a third off a self-consistent result.", "The anisotropy is for 0 K, and includes the dipolar energy. We haven't tested the orbital moments against measurements.", "An element's sites are numbered as they come in the structure.", "The remaining notes are on the crystal's structure and ground state.", "The magnetic orders were compared without spin–orbit coupling, which is strong on Ir, and can change which is lowest.", "r²SCAN can give a metal moments that are too large, or that the real one lacks, and can choose the wrong order."], "values": {"anisotropy_constant_MJ_per_m3": 5.15, "anisotropy_energy_meV_per_magnetic_atom": 0.43, "easy_axis": "c", "direction_is_clear_of_the_k_point_error": true, "anisotropy_field_T": 17, "magnetic_hardness_parameter": 3.25, "bound_on_the_energy_product_kJ_per_m3": 122, "spin_magnetisation_T": 0.78, "orbital_moments_μB": {"spins along c": {"Ni1": 0.039, "Ni2": 0.059, "Ni3": 0.063, "Ir": 0.176, "Pd": 0.027}, "spins along a": {"Ni1": 0.054, "Ni2": 0.06, "Ni3": 0.059, "Ir": 0.168, "Pd": 0.02}}}, "structure": {"cell": {"a": 3.603, "c": 7.209}, "sites": [["Ni", "1a", 0, 0, 0], ["Ni", "1b", 0, 0, 0.5], ["Ni", "4i", 0, 0.5, 0.2463], ["Ir", "1c", 0.5, 0.5, 0], ["Pd", "1d", 0.5, 0.5, 0.5]], "relaxed_in": "r²SCAN", "starting_structure": "a calculated one from the Alexandria database"}, "ground_state": {"method": "r²SCAN", "program": "dft", "energy_above_hull_meV_per_atom": 32, "magnetic_order": "ferromagnetic"}, "notes_on_the_results": {"notes": ["Spin–orbit coupling is added to the collinear state by second variation. In r²SCAN the spin moments within atomic spheres are Ni1 0.90, Ni2 0.95, Ni3 0.93, Ir 0.87, Pd 0.25 μB. The magnetic atoms are taken to be those of Ni1, Ni2, Ni3 and Ir.", "The easy axis is c. Spins at right angles to it, along a, cost 0.43 meV per magnetic atom more, so K = 5.15 MJ/m³, to within about 0.22 from the k-points and how they are summed.", "In meV per magnetic atom, the energy along a less that along c is made of +0.43 from spin–orbit coupling in second variation with smearing, +0.00 from removing the smearing and +0.00 from the dipolar fields between the atoms (without a sample's shape). Half the change in each element's spin–orbit energy is Ni −0.06, Ir +0.51, Pd +0.00. That splits what two elements cause together equally between them, and would add up to the first part if second order were exact.", "Orbital moments are means over a site's atoms, projected on orthogonalised (Löwdin) atomic orbitals, in second variation, and positive where parallel to the atom's spin.", "The dipolar part is summed over the spin density of the run without spin–orbit coupling. It leaves out each atom's field on itself, taking an atom to be all the points that lie nearest to it.", "In its projected form, r²SCAN sees the spin density only along the direction that is being tested, so a tilt of the spins away from that direction has no exchange field. Symmetry lets the spins cant when they lie along some of these directions. The projected form leaves out the energy of that canting, which can exceed the whole anisotropy, and reverse its sign.", "The finest k-mesh has 3,456 points. The directions' energies are summed on it by tetrahedra, which have no smearing but converge more slowly with the k-mesh. The density, the spin and orbital moments and the elements' shares have a Gaussian smearing of 0.1 eV. The PAW data and the cutoff, of 627 eV, are the defaults of the DFT code."]}, "run_times": {"this_property": ["r²SCAN single point (8 atoms, 432 k-points, spin-polarised): 31 s on 4 vCPUs (Intel Xeon).", "NumPy and SciPy, dipolar sum over the spin density: 5 s on 4 vCPUs (Intel Xeon).", "r²SCAN single point with force-theorem magnetic anisotropy, continued from the converged state (8 atoms, 432 k-points, 3,456-point k-mesh for the non-self-consistent bands, spin-polarised): 3.9 min on 4 vCPUs (Intel Xeon).", "Together these used 18 vCPU-minutes."]}}